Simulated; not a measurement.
{"formula": "Mg2Mn3CrS8", "space_group": "C2/m", "property": "plasma frequency and Fermi velocity", "method": {"name": "r²SCAN", "program": "The DFT code and BoltzTraP2 26.3.1", "known_error": "In our tests on 28 metals, its plasma frequencies missed the measured ones by 13% in the median and were mostly too high, most of all in the magnets Fe and FeSn, at 1.7 and 2.6 times the measured."}, "notes": ["BoltzTraP2 interpolated the bands from 1550 irreducible k-points. The sums over the Fermi surface are at 300 K, without spin–orbit coupling. The plasma frequency is Drude's, unscreened. All electrons are taken to have one mean free path λ, which isn't calculated. Correlations that make electrons heavier are left out.", "These are the figures of the magnetic order that is given, and can change much with that order.", "The remaining notes are on the crystal's structure and ground state.", "Without a U, r²SCAN can turn an insulating sulfide or selenide with moments into a metal, as r²SCAN did GaV₄S₈ in our tests, though most such metals had no gap in HSE06 either.", "r²SCAN can give a metal moments that are too large, or that the real one lacks, and can choose the wrong order."], "caution": "The crystal's structure or ground state is in some doubt; see the notes after the results.", "structure": {"cell": {"a": 12.225, "b": 7.404, "c": 7.426, "beta": 127.06}, "sites": [["Mg", "4i", 0.3752, 0, 0.1251], ["Mn", "2a", 0, 0, 0], ["Mn", "4f", 0.25, 0.25, 0.5], ["Cr", "2c", 0, 0, 0.5], ["S", "4i", 0.2388, 0, 0.2609], ["S", "4i", 0.2463, 0, 0.7179], ["S", "8j", 0.0078, 0.2217, 0.2663]], "relaxed_in": "r²SCAN", "starting_structure": "a calculated one from the Materials Project"}, "values": {"plasma_frequency_eV": 1.42, "rms_fermi_velocity_1e5_m_per_s": 2.74, "resistivity_times_mean_free_path_1e-16_ohm_m2": 72.1, "lowest_plasma_frequency_eV": 1.2, "highest_plasma_frequency_eV": 1.66, "resistivity_times_mean_free_path_along_best_axis_1e-16_ohm_m2": 49.3, "resistivity_times_mean_free_path_along_worst_axis_1e-16_ohm_m2": 104, "spin_polarisation_of_current_percent": 57}, "ground_state": {"method": "r²SCAN", "program": "dft", "energy_above_hull_meV_per_atom": 56, "magnetic_order": "ferrimagnetic", "kind_of_order_is_decided_in_this_method": false}, "notes_on_the_results": {"notes": ["The plasma frequency is 1.66 eV along b, 1.34 at 26° from the normal to the ab plane and 1.20 at 6° from [10−1], with a root mean square of 1.42.", "The resistivity times λ is 49.3 × 10⁻¹⁶ Ω m² along b, 85.6 at 25° from the normal to the ab plane and 104 at 5° from [10−1], with a harmonic mean of 72.1.", "The mean plasma frequency is 1.25 eV for the majority spin and 0.66 eV for the minority spin, which add in squares. In these sums the two spins have 0.15 and 0.05 states per eV and atom, with root-mean-square velocities of 2.78 and 2.61 × 10⁵ m/s. With one relaxation time, the current's spin polarisation is 57%, in favour of the majority spin.", "The remaining notes are on the crystal's structure and ground state.", "The crystal's relaxation began in space group R-3m with 14 atoms in the primitive cell, and didn't keep that symmetry.", "The magnetic order is undecided, since the runs disagree on how the lowest states rank.", "Against the structure on which the magnetic orders were first compared, the lowest one's relaxation strains the crystal by up to 5.1% and shifts atoms by up to 0.13 Å."]}, "run_times": {"this_property": ["r²SCAN single point with band energies, 9 runs (14 atoms, 7×7×7 k-mesh, spin-polarised): from 29 s (bands at 86 k-points) to 71 s (bands at 517 k-points) on 16 vCPUs (AMD EPYC), summing to 7.2 min.", "BoltzTraP2, band interpolation and Boltzmann transport, 4 runs (14 atoms, 6 bands): from 3 s (86 irreducible k-points) to 10 s (1,550 irreducible k-points) on 4 vCPUs (Intel Xeon), summing to 20 s.", "Together these used 1.9 vCPU-hours."]}}